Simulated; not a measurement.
{"formula": "InVO4", "space_group": "Pnc2", "property": "refractive index and optical absorption", "method": {"name": "r²SCAN by independent particles, moved to HSE06's gap, without excitons, local fields, phonons or spin–orbit coupling", "program": "dft", "known_error": "In our tests on 54 crystals with direct gaps over 1.2 eV, it missed the refractive index measured below the gap by 3% on average, while Abbe numbers were about a quarter too high, and absorption near the edge was often only half the measured."}, "notes": ["The onsets share the error of HSE06's gap. In our tests on 25 oxides of early transition metals to which it gave 2 to 4 eV, HSE06 missed the measured gap, mostly an edge of absorption, by 0.4 eV on average, and was usually too wide.", "Coordinates of k are in the reciprocal axes of the conventional cell.", "The remaining notes are on the crystal's structure and ground state.", "In our tests on thirteen oxides of pentavalent V, the gap in r²SCAN was from 13% narrower than the measured one to 30% wider, and more often wider."], "structure": {"cell": {"a": 4.983, "b": 4.666, "c": 5.879}, "sites": [["In", "2a", 0, 0, 0], ["V", "2b", 0.5, 0, 0.3796], ["O", "4c", 0.2053, 0.1985, 0.2897], ["O", "4c", 0.35, 0.7393, 0.057]], "relaxed_in": "r²SCAN", "starting_structure": "a calculated one from the Alexandria database"}, "values": {"refractive_index_at_long_wavelengths": 2.3, "electronic_permittivity": 5.27, "refractive_index_at_589_nm": 2.4, "refractive_index_at_589_nm_by_polarisation": {"along a": 2.48, "along b": 2.48, "along c": 2.25}, "birefringence_at_long_wavelengths": 0.203, "birefringence_at_589_nm": 0.233, "abbe_number": 16, "onset_of_direct_absorption_at_1_per_μm_eV": 3.83, "onset_above_band_gap_eV": 0.14, "onset_of_direct_absorption_at_10_per_μm_eV": 3.95, "direct_absorption_at_589_nm_per_μm": 0, "efficiency_of_an_ideal_solar_cell_0.5_μm_thick_by_direct_absorption_percent": 0.2}, "ground_state": {"method": "r²SCAN", "program": "dft", "energy_above_hull_meV_per_atom": 60, "magnetic_order": "none"}, "notes_on_the_results": {"notes": ["Every transition is moved up by 1.13 eV, which makes the least direct gap 3.82 eV, as in HSE06. The band gap in HSE06 is 3.69 eV, and without phonons nothing is absorbed between the two.", "The transition across r²SCAN's least direct gap, at a point near k = (0.23, 0.23, 0), is weak: its Kane energy 2|p|²/m is 0.04 eV, as a mean over polarisations (0.05 along a, 0.07 along b and 0.00 along c). The first transition at that point whose mean Kane energy is 1 eV or more lies 0.92 eV higher.", "The polarisations' onsets lie close together: their spread, from where one reaches 1 per μm to where all do, is 0.02 eV.", "Up to 11 eV, the mean ε₂, smoothed by 0.1 eV, has peaks of 8.0 at 4.7 eV and 6.1 at 7.5 eV.", "The remaining notes are on the crystal's structure and ground state.", "The crystal lies 60 meV per atom above another structure of this formula, a measured one (COD 2106117) in space group Cmcm."]}, "run_times": {"this_property": ["HSE06 single point with band energies (12 atoms, 64 k-points, bands at 4 k-points): 20 s on 16 vCPUs (AMD EPYC).", "r²SCAN single point with independent-particle optics (12 atoms, 120 k-points, 60-point k-mesh for the optics, 93 bands, k·p interpolation between the k-points): 29 s on 4 vCPUs (AMD EPYC).", "r²SCAN single point with independent-particle optics (12 atoms, 120 k-points, 1 k-point for the optics, 29 empty bands): 15 s on 4 vCPUs (AMD EPYC).", "Together these used 8.3 vCPU-minutes."]}}